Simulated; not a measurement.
{"series": "A free film of a compound in the phase monoclinic (P2₁/c) with (-111) faces, 6 layers of cations thick, at its crystal's own lattice, with 2 × (H2O taken up) on each face of the cell", "what_changes": "the compound", "about": "These values are gathered from the members' own records, and the series may have further members that aren't given here. A pair of members is compared in the methods that have both. The methods disagree on it if two put it in opposite orders, each by more than any stated margin, and it's otherwise too close to tell if one is within that margin. Signs are counted likewise. A percentage is null where the mean size is within the margin. Agreement between methods doesn't show that they're right.", "quantities": [{"quantity": "the mean surface energy of its two faces, against free H2O at 0 K, in J/m²", "methods_and_checks": ["Single points, in VASP unless another code is named, on r²SCAN+rVV10 structures that the learned potential PET-MAD searched, at 0 K with static nuclei. One-shot HSE06 is HSE06's energy and levels on r²SCAN+rVV10's orbitals, without self-consistency. r²SCAN+rVV10's adsorption energies of water, with no vibrations, against 10 heats measured on oxides' powders: 39% off on average (our mark is 25%), and 10 are too large in size; the changes between them are 59% off (mark 50%), and 26 of 33 go the right way. This missed our marks. r²SCAN+rVV10's adsorption energies of water and ammonia, with no vibrations, against 6 from thermal desorption off single faces of TiO2 and MgO: 24% off on average (our mark is 25%), and 5 are too large in size; the changes between them are 40% off (mark 50%), and 6 of 6 go the right way. This met our marks. r²SCAN+rVV10's surface energies with water, against 7 measured on powders: 62% off on average (our mark is 25%), and 0 are too large in size; the changes between them are 92% off (mark 50%), and 13 of 17 go the right way. This missed our marks. A search with twice the effort, from another seed, found a lower form, by over 0.02 J/m², in 3 of 34 films with an ending or moved ions that keep their phase. The largest gain was 0.09 J/m², or 8% of their mean surface energy. The records give the forms so found, but a film with no such start may have missed as much."], "members": [{"member": "HfO2", "r²SCAN+rVV10": 0.352, "r²SCAN": 0.221, "PBEsol": 0.17, "LDA": 0.112, "one-shot HSE06": 0.227}, {"member": "ZrO2", "r²SCAN+rVV10": 0.323, "r²SCAN": 0.203, "PBEsol": 0.167, "LDA": 0.115, "one-shot HSE06": 0.218}, {"member": "Hf0.5Zr0.5O2", "r²SCAN+rVV10": 0.336, "r²SCAN": 0.21, "PBEsol": 0.168, "LDA": 0.115, "one-shot HSE06": 0.221}], "agreement": {"margin": 0.02, "all methods": {"on_each_member's_sign": {"agree": 3, "disagree": 0}, "on_each_pair's_order": {"agree": 0, "disagree": 0, "too_close_to_tell": 3}}, "r²SCAN against r²SCAN+rVV10": {"on_each_member's_sign": {"agree": 3, "disagree": 0}, "on_each_pair's_order": {"agree": 0, "disagree": 0, "too_close_to_tell": 3}, "mean_difference": -0.126, "mean_absolute_difference_as_percent_of_the_mean_size": 37.3, "mean_absolute_difference_in_changes_between_members_as_percent_of_their_mean_size": null}, "PBEsol against r²SCAN+rVV10": {"on_each_member's_sign": {"agree": 3, "disagree": 0}, "on_each_pair's_order": {"agree": 0, "disagree": 0, "too_close_to_tell": 3}, "mean_difference": -0.169, "mean_absolute_difference_as_percent_of_the_mean_size": 50.0, "mean_absolute_difference_in_changes_between_members_as_percent_of_their_mean_size": null}, "LDA against r²SCAN+rVV10": {"on_each_member's_sign": {"agree": 3, "disagree": 0}, "on_each_pair's_order": {"agree": 0, "disagree": 0, "too_close_to_tell": 3}, "mean_difference": -0.223, "mean_absolute_difference_as_percent_of_the_mean_size": 66.2, "mean_absolute_difference_in_changes_between_members_as_percent_of_their_mean_size": null}, "one-shot HSE06 against r²SCAN+rVV10": {"on_each_member's_sign": {"agree": 3, "disagree": 0}, "on_each_pair's_order": {"agree": 0, "disagree": 0, "too_close_to_tell": 3}, "mean_difference": -0.115, "mean_absolute_difference_as_percent_of_the_mean_size": 34.1, "mean_absolute_difference_in_changes_between_members_as_percent_of_their_mean_size": null}}}, {"quantity": "the film's energy over the compound's usual crystal, against free H2O at 0 K, in meV per cation", "methods_and_checks": ["Single points, in VASP unless another code is named, on r²SCAN+rVV10 structures that the learned potential PET-MAD searched, at 0 K with static nuclei. One-shot HSE06 is HSE06's energy and levels on r²SCAN+rVV10's orbitals, without self-consistency. r²SCAN+rVV10's adsorption energies of water, with no vibrations, against 10 heats measured on oxides' powders: 39% off on average (our mark is 25%), and 10 are too large in size; the changes between them are 59% off (mark 50%), and 26 of 33 go the right way. This missed our marks. r²SCAN+rVV10's adsorption energies of water and ammonia, with no vibrations, against 6 from thermal desorption off single faces of TiO2 and MgO: 24% off on average (our mark is 25%), and 5 are too large in size; the changes between them are 40% off (mark 50%), and 6 of 6 go the right way. This met our marks. r²SCAN+rVV10's surface energies with water, against 7 measured on powders: 62% off on average (our mark is 25%), and 0 are too large in size; the changes between them are 92% off (mark 50%), and 13 of 17 go the right way. This missed our marks. A search with twice the effort, from another seed, found a lower form, by over 0.02 J/m², in 3 of 34 films with an ending or moved ions that keep their phase. The largest gain was 0.09 J/m², or 8% of their mean surface energy. The records give the forms so found, but a film with no such start may have missed as much."], "members": [{"member": "HfO2", "r²SCAN+rVV10": 79.8, "r²SCAN": 50.2, "PBEsol": 38.5, "LDA": 25.3, "one-shot HSE06": 51.3}, {"member": "ZrO2", "r²SCAN+rVV10": 74.5, "r²SCAN": 46.7, "PBEsol": 38.5, "LDA": 26.6, "one-shot HSE06": 50.3}, {"member": "Hf0.5Zr0.5O2", "r²SCAN+rVV10": 76.8, "r²SCAN": 48.0, "PBEsol": 38.3, "LDA": 26.3, "one-shot HSE06": 50.5}], "agreement": {"margin": 3.0, "all methods": {"on_each_member's_sign": {"agree": 3, "disagree": 0}, "on_each_pair's_order": {"agree": 0, "disagree": 0, "too_close_to_tell": 3}}, "r²SCAN against r²SCAN+rVV10": {"on_each_member's_sign": {"agree": 3, "disagree": 0}, "on_each_pair's_order": {"agree": 1, "disagree": 0, "too_close_to_tell": 2}, "mean_difference": -28.7, "mean_absolute_difference_as_percent_of_the_mean_size": 37.3, "mean_absolute_difference_in_changes_between_members_as_percent_of_their_mean_size": 34.0}, "PBEsol against r²SCAN+rVV10": {"on_each_member's_sign": {"agree": 3, "disagree": 0}, "on_each_pair's_order": {"agree": 0, "disagree": 0, "too_close_to_tell": 3}, "mean_difference": -38.6, "mean_absolute_difference_as_percent_of_the_mean_size": 50.1, "mean_absolute_difference_in_changes_between_members_as_percent_of_their_mean_size": 100.0}, "LDA against r²SCAN+rVV10": {"on_each_member's_sign": {"agree": 3, "disagree": 0}, "on_each_pair's_order": {"agree": 0, "disagree": 0, "too_close_to_tell": 3}, "mean_difference": -51.0, "mean_absolute_difference_as_percent_of_the_mean_size": 66.2, "mean_absolute_difference_in_changes_between_members_as_percent_of_their_mean_size": 124.5}, "one-shot HSE06 against r²SCAN+rVV10": {"on_each_member's_sign": {"agree": 3, "disagree": 0}, "on_each_pair's_order": {"agree": 0, "disagree": 0, "too_close_to_tell": 3}, "mean_difference": -26.3, "mean_absolute_difference_as_percent_of_the_mean_size": 34.2, "mean_absolute_difference_in_changes_between_members_as_percent_of_their_mean_size": 81.1}}}, {"quantity": "the film's gap, in eV", "methods_and_checks": ["Single points, in VASP unless another code is named, on r²SCAN+rVV10 structures that the learned potential PET-MAD searched, at 0 K with static nuclei. One-shot HSE06 is HSE06's energy and levels on r²SCAN+rVV10's orbitals, without self-consistency. The crystals' ionisation energies in HSE06, one-shot or self-consistent, against 9 from photoemission on oxides and GaN: 7% off on average (our mark is 10%), and 3 are too large in size; the changes between them are 71% off (mark 50%), and 24 of 27 go the right way. This missed our marks. A search with twice the effort, from another seed, found a lower form, by over 0.02 J/m², in 3 of 34 films with an ending or moved ions that keep their phase. The largest gain was 0.09 J/m², or 8% of their mean surface energy. The records give the forms so found, but a film with no such start may have missed as much. With hydrogen on the faces, the levels depend on which of several nearly tied arrangements is lowest. In 33 of our first 94 watered films with several forms, those within 0.1 eV of each other differed by over 0.5 eV in the vacuum's step, and by up to 1.9 eV, or 30% of an ionisation energy. One-shot gaps are wider than self-consistent ones by 10% in TiO2, 32% in CeO2, and within 5% of them in our other compounds that had both."], "members": [{"member": "HfO2", "r²SCAN+rVV10": 4.61, "one-shot HSE06": 5.81}, {"member": "ZrO2", "r²SCAN+rVV10": 4.2, "one-shot HSE06": 5.37}, {"member": "Hf0.5Zr0.5O2", "r²SCAN+rVV10": 4.31, "one-shot HSE06": 5.49}], "agreement": {"margin": 0.05, "one-shot HSE06 against r²SCAN+rVV10": {"on_each_member's_sign": {"agree": 3, "disagree": 0}, "on_each_pair's_order": {"agree": 3, "disagree": 0}, "mean_difference": 1.18, "mean_absolute_difference_as_percent_of_the_mean_size": 27.1, "mean_absolute_difference_in_changes_between_members_as_percent_of_their_mean_size": 7.3}}}, {"quantity": "the crystal's ionisation energy through the film's faces, as their mean, in eV", "methods_and_checks": ["Single points, in VASP unless another code is named, on r²SCAN+rVV10 structures that the learned potential PET-MAD searched, at 0 K with static nuclei. One-shot HSE06 is HSE06's energy and levels on r²SCAN+rVV10's orbitals, without self-consistency. The crystals' ionisation energies in HSE06, one-shot or self-consistent, against 9 from photoemission on oxides and GaN: 7% off on average (our mark is 10%), and 3 are too large in size; the changes between them are 71% off (mark 50%), and 24 of 27 go the right way. This missed our marks. A search with twice the effort, from another seed, found a lower form, by over 0.02 J/m², in 3 of 34 films with an ending or moved ions that keep their phase. The largest gain was 0.09 J/m², or 8% of their mean surface energy. The records give the forms so found, but a film with no such start may have missed as much. With hydrogen on the faces, the levels depend on which of several nearly tied arrangements is lowest. In 33 of our first 94 watered films with several forms, those within 0.1 eV of each other differed by over 0.5 eV in the vacuum's step, and by up to 1.9 eV, or 30% of an ionisation energy. One-shot gaps are wider than self-consistent ones by 10% in TiO2, 32% in CeO2, and within 5% of them in our other compounds that had both."], "members": [{"member": "HfO2", "r²SCAN+rVV10": 6.51, "one-shot HSE06": 7.24}, {"member": "ZrO2", "r²SCAN+rVV10": 6.62, "one-shot HSE06": 7.35}, {"member": "Hf0.5Zr0.5O2", "r²SCAN+rVV10": 6.57, "one-shot HSE06": 7.31}], "agreement": {"margin": 0.05, "one-shot HSE06 against r²SCAN+rVV10": {"on_each_member's_sign": {"agree": 3, "disagree": 0}, "on_each_pair's_order": {"agree": 2, "disagree": 0, "too_close_to_tell": 1}, "mean_difference": 0.733, "mean_absolute_difference_as_percent_of_the_mean_size": 11.2, "mean_absolute_difference_in_changes_between_members_as_percent_of_their_mean_size": 9.1}}}, {"quantity": "the energy of the change from the bare film, against free H2O at 0 K, in eV for each (H2O taken up)", "methods_and_checks": ["Single points, in VASP unless another code is named, on r²SCAN+rVV10 structures that the learned potential PET-MAD searched, at 0 K with static nuclei. One-shot HSE06 is HSE06's energy and levels on r²SCAN+rVV10's orbitals, without self-consistency. r²SCAN+rVV10's adsorption energies of water, with no vibrations, against 10 heats measured on oxides' powders: 39% off on average (our mark is 25%), and 10 are too large in size; the changes between them are 59% off (mark 50%), and 26 of 33 go the right way. This missed our marks. r²SCAN+rVV10's adsorption energies of water and ammonia, with no vibrations, against 6 from thermal desorption off single faces of TiO2 and MgO: 24% off on average (our mark is 25%), and 5 are too large in size; the changes between them are 40% off (mark 50%), and 6 of 6 go the right way. This met our marks. r²SCAN+rVV10's surface energies with water, against 7 measured on powders: 62% off on average (our mark is 25%), and 0 are too large in size; the changes between them are 92% off (mark 50%), and 13 of 17 go the right way. This missed our marks. A search with twice the effort, from another seed, found a lower form, by over 0.02 J/m², in 3 of 34 films with an ending or moved ions that keep their phase. The largest gain was 0.09 J/m², or 8% of their mean surface energy. The records give the forms so found, but a film with no such start may have missed as much."], "members": [{"member": "HfO2", "r²SCAN+rVV10": -1.566, "r²SCAN": -1.415, "PBEsol": -1.37, "LDA": -1.744, "one-shot HSE06": -1.228}, {"member": "ZrO2", "r²SCAN+rVV10": -1.44, "r²SCAN": -1.296, "PBEsol": -1.266, "LDA": -1.631, "one-shot HSE06": -1.14}, {"member": "Hf0.5Zr0.5O2", "r²SCAN+rVV10": -1.499, "r²SCAN": -1.353, "PBEsol": -1.315, "LDA": -1.681, "one-shot HSE06": -1.182}], "agreement": {"margin": 0.03, "all methods": {"on_each_member's_sign": {"agree": 3, "disagree": 0}, "on_each_pair's_order": {"agree": 3, "disagree": 0}}, "r²SCAN against r²SCAN+rVV10": {"on_each_member's_sign": {"agree": 3, "disagree": 0}, "on_each_pair's_order": {"agree": 3, "disagree": 0}, "mean_difference": 0.147, "mean_absolute_difference_as_percent_of_the_mean_size": 9.8, "mean_absolute_difference_in_changes_between_members_as_percent_of_their_mean_size": 5.6}, "PBEsol against r²SCAN+rVV10": {"on_each_member's_sign": {"agree": 3, "disagree": 0}, "on_each_pair's_order": {"agree": 3, "disagree": 0}, "mean_difference": 0.185, "mean_absolute_difference_as_percent_of_the_mean_size": 12.3, "mean_absolute_difference_in_changes_between_members_as_percent_of_their_mean_size": 17.5}, "LDA against r²SCAN+rVV10": {"on_each_member's_sign": {"agree": 3, "disagree": 0}, "on_each_pair's_order": {"agree": 3, "disagree": 0}, "mean_difference": -0.184, "mean_absolute_difference_as_percent_of_the_mean_size": 12.2, "mean_absolute_difference_in_changes_between_members_as_percent_of_their_mean_size": 10.3}, "one-shot HSE06 against r²SCAN+rVV10": {"on_each_member's_sign": {"agree": 3, "disagree": 0}, "on_each_pair's_order": {"agree": 3, "disagree": 0}, "mean_difference": 0.318, "mean_absolute_difference_as_percent_of_the_mean_size": 21.2, "mean_absolute_difference_in_changes_between_members_as_percent_of_their_mean_size": 30.2}}}, {"quantity": "the mean surface stress, in N/m", "methods_and_checks": ["Single points, in VASP unless another code is named, on r²SCAN+rVV10 structures that the learned potential PET-MAD searched, at 0 K with static nuclei. One-shot HSE06 is HSE06's energy and levels on r²SCAN+rVV10's orbitals, without self-consistency. It hasn't been checked against measurements. A search with twice the effort, from another seed, found a lower form, by over 0.02 J/m², in 3 of 34 films with an ending or moved ions that keep their phase. The largest gain was 0.09 J/m², or 8% of their mean surface energy. The records give the forms so found, but a film with no such start may have missed as much."], "members": [{"member": "HfO2", "r²SCAN+rVV10": 1.95}, {"member": "ZrO2", "r²SCAN+rVV10": 1.92}, {"member": "Hf0.5Zr0.5O2", "r²SCAN+rVV10": 1.98}]}]}